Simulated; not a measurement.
{"subject": "Diffusion of one Ta adatom on bare β-Si₃N₄(0001)", "series": ["Adatoms on bare β-Si₃N₄(0001), in which the adatom changes", "Ta adatoms on bare faces of compounds and semiconductors, in which the substrate changes"], "substrate": "The cell has H₁₈N₆₀Si₄₅ and one adatom, in 13.16 × 13.16 Å at 120°, and is 22.8 Å high. The slab was cut from the bulk crystal, with five atomic planes. Its lowest layers are held at the bulk's places, and their cut bonds are capped with H. Its top was annealed with the learned potential PET-MAD-S 1.6, and r²SCAN+rVV10 then chose among several forms. Its lattice constants are r²SCAN+rVV10's. This is the cleaved face, whose threefold Si and twofold N atoms have states in the gap. The crystal's own narrow channels run straight through the slab, to its held back. So a structure in which the slab's atoms have moved far can count some of that gain as binding. The clean slab was relaxed in each semilocal method, also from one random shake, which found nothing lower by over 0.02 eV.", "method": {"r²SCAN+rVV10": "Plane-wave PAW in the DFT code, with a cutoff of 510 eV (the middle of a smooth one), 2 × 2 k-points centred on Γ, Gaussian smearing of 0.01 eV extrapolated to zero, and a dipole correction. Spin is collinear, with a free moment. Each site and saddle is converged to 0.03 eV/Å on DFT's own forces, and each saddle's DFT curvature along its path is negative or nearly zero, unless a doubt says otherwise. Forces had an SCF tolerance of 1e-6 eV an atom, which is looser than the default. Each energy had the default, and the program's search for lower electronic states.", "rev-vdW-DF2": "Converged in the same way in the same cell, with a cutoff of 510 eV. Its points began at r²SCAN+rVV10's, and it had no search of its own for other sites or paths.", "PBEsol": "Converged in the same way in the same cell, with a cutoff of 510 eV. Its points began at r²SCAN+rVV10's, and it had no search of its own for other sites or paths.", "HSE06+D3(BJ)": "Single points on r²SCAN+rVV10's structures, at 510 eV, with the search for lower electronic states. D3 has its published weights, under which its coefficients can jump along a path, so the barriers are HSE06's without it. Only each route's highest saddle was repeated.", "search": "The learned potential PET-MAD-S v1.6.0 and then PET-OMat-S v1.0.0, corrected to this case's 112 r²SCAN+rVV10 points, proposed the structures. From 17 unlike places it found 27 sites and traced 33 paths between sites. Exchange with the surface's atoms isn't covered. Every energy here is DFT's, but which sites a saddle joins, and the stability of each point in other directions, rest on that corrected potential. Routes that stop at a minimum beneath the surface weren't sought.", "left_out": "The energies have no zero-point or thermal part, and no spin–orbit coupling. The cell is neutral, and the surface has no defects but those named."}, "known_errors": ["Against 87 measured barriers on flat faces, mostly of metals, r²SCAN+rVV10's median error is 26% (0.08 eV), more often too high than too low, which misses our mark of 20%. Between cases that share an adatom or a substrate and differ by over 0.1 eV, it has the right order in 169 of 186 pairs, with a mean error of 47% of the mean difference. The measurements have errors too, and those of different laboratories sometimes differ severalfold. Only 9 of them aren't on metals (Ge(001), Si(001), TiO2(110), graphene), and there the median error is 31% (0.09 eV), or 26% in PBEsol.", "Against 26 measured adsorption energies of metal atoms, nearly all on metals, r²SCAN+rVV10's median error is 26% (0.53 eV; always guessing the measured median gives 15%), and it binds too strongly in 21. That misses our mark of 10%.", "A harder search from other starts, begun on another potential, was made for 19 random cases of this sort (4 slower ones, on the less symmetric faces above all, had not ended, and may do worse). It changed 1 of 18 barriers by over 0.03 eV (+0.12 eV), and 3 more had a value in only one of the searches. Rearranged structures are only met by chance, and it met one over 0.1 eV below the usual search's lowest in 4 of those cases. In one its lowest site was 0.1 eV (3%) lower.", "Thicker or wider slabs of this sort weren't tried with an adatom."], "meanings": "An adsorption energy is from the clean slab and the free atom, and is negative where the atom binds. A barrier for hopping is the highest saddle on the lowest route that was found from the adatom's lowest site to a copy of it, less that site's energy. A structure counts as rearranged, and not as a site, if an atom of the slab has left its place, or if the adatom lies over 2 Å below where it would touch the slab from above (by covalent radii).", "energies_eV": {"barrier for hopping, in the easiest direction": {"r²SCAN+rVV10": 3.182, "rev-vdW-DF2": 3.216, "PBEsol": 3.627, "HSE06": 3.305}, "adsorption energy": {"r²SCAN+rVV10": -8.739, "rev-vdW-DF2": -8.706, "PBEsol": -9.403, "HSE06+D3(BJ)": -8.812}}, "agreement_between_methods": ["The barrier for hopping spans 0.445 eV among these 4 methods, or 13% of their mean size.", "The adsorption energy spans 0.697 eV among these 4 methods, or 8% of their mean size.", "They agree on the sign of each energy that more than one of them gives."], "rates_per_second": {"about": "At 25, 100, 250 and 400 °C, for crossing one copy of that saddle from the site that its barrier counts from, by transition-state theory with no tunnelling or recrossing. Every method takes r²SCAN+rVV10's prefactors, which treat the adatom alone, on a held slab, as a quantum harmonic oscillator. The prefactors haven't been checked against measurements, and an error of 0.1 eV in a barrier changes a rate 49-fold at 25 °C and 5.6-fold at 400 °C.", "hopping, in the easiest direction": {"prefactor": "4.3e12, 4.3e12, 4.3e12, 4.3e12 (from vibrations of 3.2, 4.6 and 6.5 THz at the site, and 3.4 and 6.5 THz across the saddle)", "r²SCAN+rVV10": "7.1e-42, 4.6e-31, 9.5e-19, 6.4e-12", "rev-vdW-DF2": "1.9e-42, 1.6e-31, 4.5e-19, 3.6e-12", "PBEsol": "2.1e-49, 4.5e-37, 4.9e-23, 3.0e-15", "HSE06": "5.9e-44, 9.9e-33, 6.2e-20, 7.7e-13", "fastest_over_slowest": "3.3e7, 1.0e6, 1.9e4, 2.1e3"}}, "routes_in_r²SCAN+rVV10": {"barrier for hopping, in the easiest direction": "Routes of this height span the whole plane. On the corrected potential one of them has 12 moves, of 0.2, 0.1, 0.1, 0.1, 0.1, 0.4, 0.2, 3.1, 1.0, 1.0, 3.1 and 0.4 Å, and advances by (-6.6, 3.8) Å. A move of under 0.3 Å is the surface's own rearrangement, such as a dimer's flip."}, "sites_and_saddles_in_r²SCAN+rVV10": {"lowest site": {"nearest_neighbours_A": "1 N at 2.03, 1 N at 2.06, 1 N at 2.16, 1 Si at 2.53, 1 Si at 2.82", "height_over_the_clean_slab's_outermost_atom_A": 0.19, "most_displaced_atom_of_the_slab": "Si, by 1.15 Å, with its neighbours 1 N at 1.81, 1 N at 1.87, 1 N at 1.96, 1 Si at 2.52, 1 Si at 2.86, 1 Ta at 2.87 Å", "adatom's_Bader_charge_e": 1.9, "adatom's_Hirshfeld_moment_muB": 0.94, "cell's_moment_muB": 1.0, "highest_filled_and_lowest_empty_level_at_the_sampled_k_points_from_the_vacuum_eV": {"r²SCAN+rVV10": [-5.31, -3.9], "HSE06+D3(BJ)": [-5.7, -3.56]}, "atoms_around_the_adatom_A": "Ta 0.00 0.00 0.00; N -1.67 -1.00 -0.58; N 2.01 0.33 -0.29; N 0.09 2.08 -0.55; Si -2.45 0.53 -0.33; Si 1.77 2.10 -0.62; N 0.39 -2.15 -1.86; Si 0.77 -2.76 -0.19; Si -1.36 -1.96 -1.92; N -2.13 1.32 -1.93; Si -0.95 2.58 -1.84; Si 2.87 0.20 -1.85; N 2.46 1.83 -2.14; N -1.78 -1.12 -3.38; N 2.35 -0.73 -3.29; Si 1.35 -2.14 -3.31"}, "saddle of the hop": {"energy_over_the_lowest_site_eV": 3.182, "nearest_neighbours_A": "1 N at 1.84", "height_over_the_clean_slab's_outermost_atom_A": 1.19, "most_displaced_atom_of_the_slab": "Si, by 0.42 Å", "adatom's_Bader_charge_e": 1.11, "adatom's_Hirshfeld_moment_muB": 1.7, "cell's_moment_muB": 1.0, "highest_filled_and_lowest_empty_level_at_the_sampled_k_points_from_the_vacuum_eV": {"r²SCAN+rVV10": [-5.17, -3.98], "HSE06+D3(BJ)": [-5.6, -3.58]}, "adatom's_rough_share_of_the_motion_along_the_path": 0.87, "atoms_around_the_adatom_A": "Ta 0.00 0.00 0.00; N -0.91 0.61 -1.48; Si 2.19 -0.21 -1.41; Si -0.43 -0.25 -2.97; Si -1.55 2.28 -1.35; N 1.28 -0.40 -2.93; N 0.79 -3.11 -1.38; N -1.15 -1.78 -2.86; N 3.19 1.08 -1.42; N 3.22 -1.72 -1.18; N -3.31 2.01 -1.19"}, "other site 1": {"energy_over_the_lowest_site_eV": 0.064, "nearest_neighbours_A": "1 N at 2.03, 1 N at 2.04, 1 N at 2.08, 1 Si at 2.50, 1 Si at 2.77", "height_over_the_clean_slab's_outermost_atom_A": 0.09, "most_displaced_atom_of_the_slab": "Si, by 1.22 Å, with its neighbours 1 N at 1.73, 1 N at 1.75, 1 N at 1.76, 1 Si at 2.51 Å", "adatom's_Bader_charge_e": 1.92, "adatom's_Hirshfeld_moment_muB": 1.02, "cell's_moment_muB": 1.0, "highest_filled_and_lowest_empty_level_at_the_sampled_k_points_from_the_vacuum_eV": {"r²SCAN+rVV10": [-5.42, -4.14]}, "atoms_around_the_adatom_A": "Ta 0.00 0.00 0.00; N -1.62 -1.13 -0.44; N 2.01 0.22 -0.20; N 0.13 2.02 -0.47; Si -2.46 0.42 -0.22; Si 1.82 2.02 -0.52; N 0.42 -2.25 -1.76; N -2.05 1.16 -1.83; Si -1.35 -2.08 -1.81; Si -0.93 2.48 -1.77; Si 0.86 -3.14 -0.32; Si 2.90 0.07 -1.76; N 2.49 1.71 -2.04; N -1.74 -1.26 -3.27; N 2.37 -0.85 -3.19; Si -2.46 0.33 -3.26; N 0.03 2.49 -3.26; Si 1.39 -2.28 -3.23"}}, "clean_surface": {"band_edges_on_a_Γ_centred_3x3_mesh_from_the_vacuum_eV": {"r²SCAN+rVV10": [-6.19, -3.34], "HSE06+D3(BJ)": [-6.75, -3.02]}, "the_same_at_the_k_points_of_the_adatom's_runs,_which_can_miss_the_edges": {"r²SCAN+rVV10": [-6.19, -3.35], "HSE06+D3(BJ)": [-6.75, -3.03]}}, "free_atom": {"moment_muB": {"r²SCAN+rVV10": 3.0, "rev-vdW-DF2": 3.0, "PBEsol": 3.0, "HSE06+D3(BJ)": 3.0}}, "run_times": ["r²SCAN+rVV10 relaxation of a clean slab (123 atoms): 97 s on 16 vCPUs (AMD EPYC).", "search for sites and paths on the learned potential PET-MAD-S v1.6.0 (124 atoms): 6,236 s on 16 vCPUs (Intel Xeon).", "r²SCAN+rVV10 single points that steer the search in the DFT code, 29 runs (124 atoms): 147 to 806 s each on 16 vCPUs (AMD EPYC, AMD EPYC 9755, Intel Xeon, Intel Xeon 6975P-C).", "search for sites and paths on the learned potential PET-OMat-S v1.0.0, corrected to the DFT points so far, 8 runs (124 atoms): 5,040 to 9,619 s each on 16 vCPUs (AMD EPYC, Intel Xeon).", "r²SCAN+rVV10 points that settle a minimum, and its search for lower states, in the DFT code, 5 runs (124 atoms): 423 to 1,569 s each on 16 vCPUs (AMD EPYC, Intel Xeon).", "r²SCAN+rVV10 points that settle a saddle, and its search for lower states, in the DFT code (124 atoms): 1,032 s on 16 vCPUs (Intel Xeon).", "r²SCAN+rVV10 points that settle a saddle, and its search for lower states, in the DFT code (124 atoms): 111 s on one H100.", "r²SCAN+rVV10 single points that steer the search in the DFT code (124 atoms): 20 s on one H100.", "r²SCAN+rVV10 single point of a clean slab, with the search for lower states, in the DFT code (123 atoms): 93 s on 16 vCPUs (AMD EPYC).", "r²SCAN+rVV10 states of a free atom in the DFT code (1 atoms): 64 s on 8 vCPUs (AMD EPYC).", "r²SCAN+rVV10 single point of a clean slab, for its band edges, in the DFT code (123 atoms): 9 s on one H200.", "r²SCAN+rVV10 single points for the adatom's vibrations in the DFT code, 2 runs (124 atoms): 23 to 24 s each on one H100.", "rev-vdW-DF2 relaxation of a clean slab, 2 runs (123 atoms): 43 to 146 s each on 16 vCPUs (AMD EPYC).", "rev-vdW-DF2 single point of a clean slab, with the search for lower states, in the DFT code (123 atoms): 86 s on 16 vCPUs (AMD EPYC).", "rev-vdW-DF2 states of a free atom in the DFT code (1 atoms): 44 s on 8 vCPUs (AMD EPYC).", "rev-vdW-DF2 points that settle a saddle, and its search for lower states, in the DFT code (124 atoms): 165 s on one H100.", "rev-vdW-DF2 points that settle a minimum, and its search for lower states, in the DFT code, 2 runs (124 atoms): 33 to 49 s each on one H100.", "PBEsol relaxation of a clean slab, 2 runs (123 atoms): 29 to 96 s each on 16 vCPUs (AMD EPYC).", "PBEsol single point of a clean slab, with the search for lower states, in the DFT code (123 atoms): 79 s on 16 vCPUs (AMD EPYC).", "PBEsol states of a free atom in the DFT code (1 atoms): 22 s on 8 vCPUs (AMD EPYC).", "PBEsol points that settle a saddle, and its search for lower states, in the DFT code (124 atoms): 112 s on one H100.", "PBEsol points that settle a minimum, and its search for lower states, in the DFT code, 2 runs (124 atoms): 35 to 51 s each on one H100.", "HSE06+D3(BJ) single point of a clean slab, with the search for lower states, in the DFT code (123 atoms): 34 s on one H100.", "HSE06+D3(BJ) states of a free atom in the DFT code (1 atoms): 63 s on 8 vCPUs (AMD EPYC).", "HSE06+D3(BJ) single point of a clean slab, for its band edges, in the DFT code (123 atoms): 9 s on one H100.", "HSE06+D3(BJ) single points, with the search for lower states, in the DFT code (124 atoms): 79 s on one H100."]}